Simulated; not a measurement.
{"formula": "Tl2OsBr6", "space_group": "I4/mmm", "property": "Bader charges", "method": {"name": "r²SCAN+rVV10, with Bader's analysis of the density", "program": "our DFT code", "known_error": "In our tests on over 100 crystals, our DFT code's and VASP's mean charges of an element differed by 0.01 e in the median, and by about 0.3 e at most, in perchlorates, where our DFT code's match a calculation with all the electrons."}, "notes": ["Sites are numbered by element in the order of the structure's list, and are given only where an element's atoms differ by 0.05 e or more.", "A Bader charge is not an oxidation state: in a salt it's usually smaller, and in an alloy it also counts how the atoms share the space.", "Our own script averages the atoms' charges, and gives any maximum of the density on a bond between two like atoms of a non-metal or metalloid to those atoms.", "The values leave out spin–orbit coupling.", "The remaining notes are on the crystal's structure and ground state.", "Without a U, the gap in r²SCAN+rVV10 of a compound with moments on an open d shell can be several times too narrow.", "With spin–orbit coupling a gap in r²SCAN+rVV10 is usually too narrow, so it needn't be nearer the real one than the gap without.", "The magnetic orders were compared without spin–orbit coupling, which is strong on Os, and can change which is lowest.", "r²SCAN+rVV10 can choose the wrong magnetic order, or give one to a crystal that really has none."], "caution": "The crystal's structure or ground state is in some doubt; see the notes after the results.", "values": {"mean_charges_e": {"Tl": 0.74, "Os": 1.13, "Br": -0.44}, "charges_of_unlike_sites_e": {"Br1": -0.4, "Br2": -0.45}, "mean_basin_volumes_Å3": {"Tl": 30.7, "Os": 15.1, "Br": 31.2}}, "structure": {"cell": {"a": 7.388, "c": 9.66}, "sites": [["Tl", "4d", 0, 0.5, 0.25], ["Os", "2a", 0, 0, 0], ["Br", "4e", 0, 0, 0.2535], ["Br", "8h", 0.239, 0.239, 0]], "relaxed_in": "r²SCAN+rVV10", "starting_structure": "a calculated one, made by putting other elements into a structure from the Materials Project or the Crystallography Open Database and relaxing it with the learned potential PET-OMat"}, "ground_state": {"method": "r²SCAN+rVV10", "program": "our DFT code", "energy_above_hull_meV_per_atom": 0, "magnetic_order": "antiferromagnetic", "kind_of_order_is_decided_in_this_method": false}, "notes_on_the_results": {"notes": ["The remaining notes are on the crystal's structure and ground state.", "The crystal's relaxation began in space group Fm-3m with 9 atoms in the primitive cell, and didn't keep that symmetry.", "The magnetic order is undecided, since the states that were compared may fill their orbitals differently.", "Against the structure on which the magnetic orders were first compared, the lowest one's relaxation strains the crystal by up to 4.9% and shifts atoms by up to 0.10 Å."]}, "run_times": {"this_property": ["Our DFT code, r²SCAN+rVV10 single point with Bader charges (18 atoms, 72 k-points, spin-polarised): 30 s on 16 vCPUs (Intel Xeon)."]}}